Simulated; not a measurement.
{"fragment": "CH3C(CH2)C(CH3)CHO", "formula": "C6H9O", "face": "Ru(10-15)", "about": "Part of a network of reactions for the thermal atomic layer deposition of Ru on itself. The slab was cut from the crystal at rev-vdW-DF2's lattice (a = 2.711, c = 4.276 Å), and is 7.2 Å thick, with its lowest 50% of atoms held. It has narrow (0001) terraces, between steps of both close-packed sorts. In rev-vdW-DF2's tests of this slab with Cl, CO and an adatom, a finer k-mesh than the energies' moved an energy of adsorption by up to 0.01 eV (0.6%), a wider cell (where the site was the same) by 0.01 eV (0.6%), and more held layers by 0.13 eV (7.0%), where the percentages are of those energies' mean size.", "method": "Plane-wave PAW DFT. rev-vdW-DF2 made the structures and vibrations, from starts that learned potentials proposed, and r²SCAN+rVV10, optB88-vdW and RPBE are single points on those structures. optB88-vdW is close kin to rev-vdW-DF2, so their agreement shows little, and RPBE has no dispersion, so it binds large fragments too weakly. A star marks what is adsorbed. Each fragment is alone in its cell on a clean face, where a film that grows is crowded and rough. Energies are electronic, with no zero-point energy unless they say so. The slab is Ru80, with its lowest 40 atoms held, in a cell of 1.35 nm² by 25 Å, with a dipole correction. Its k-mesh is 2×2 shifted for structures and 3×3 for energies, which are extrapolated from a Gaussian smearing of 0.2 eV. Each energy had a search for lower electronic states. rev-vdW-DF2's also tested for a magnet, and the other methods have spin only where it found one. Free molecules and solids were relaxed in rev-vdW-DF2 too, in cells and meshes of their own, and each method has one cutoff for them and the slab. Atoms count as bonded within 1.22 times the sum of their covalent radii plus 0.1 Å, and hollows of different stacking aren't told apart. Wavenumbers are with the slab held still, so by the reduced mass the stretch of a bond to one of its atoms is too low, by up to about half where that atom is much the lighter.", "search": "The learned potential PET-MAD relaxed 112 starts, which were made by docking it at random sites. It then tried 96 changes to the lowest. Another learned potential relaxed 144 more starts. DFT relaxed 5 of the proposed structures.", "known_errors": ["Against 9 binding energies of H, O and small molecules on Ru, Rh and Ir, derived from measurements, the mean absolute error was 0.33 eV (29% of the mean size) in rev-vdW-DF2, 0.49 (43%) in r²SCAN+rVV10, 0.33 (29%) in optB88-vdW and 0.29 (25%) in RPBE. In rev-vdW-DF2, all of them were too strong. RPBE's error is mostly that of NH₃ and two alkanes, which it binds too weakly or not at all. In rev-vdW-DF2, 7 differences between them of over 0.2 eV (0.61 on average) were 25% off, and 100% had the right sign. So rev-vdW-DF2 missed our pass mark (0.2 eV and 25%, with differences under 50% off and 85% right in sign). Trends between faces are barely tested. No measured case had a halogen, a precursor or a large ligand, or was on Mo or a compound.", "A random 75 early fragments were searched again, about three times as hard and from another seed. In rev-vdW-DF2 that found a state over 0.1 eV lower (3% of a mean formation energy) in 6 of them, by at most 0.8 eV. The larger ones among them had had about 50 to 65 starts on PET-MAD, where later ones have 112."], "first_starts_that_became_something_else_on_PET-MAD": {"CH3C(CH2)C(CH3)CO* + H*": 2}, "formation_energy_eV": {"reaction": "6 CH4(g) + H2O(g) → CH3C(CH2)C(CH3)CHO* + 8.5 H2(g)", "rev-vdW-DF2": 3.0, "r²SCAN+rVV10": 3.38, "optB88-vdW": 2.94, "RPBE": 5.42, "range": "2.48 eV, 67% of their mean size (0.44 eV without RPBE)", "signs": "agree"}, "in_rev-vdW-DF2": {"bonded": "C to 1 Ru (×4); O to 1 Ru", "bonds_to_the_slab_Å": {"C1–Ru(s)": [2.17], "C4–Ru(s)": [2.49], "C9–Ru(s)": [2.16], "C14–Ru(s)": [2.29], "O16–Ru(s)": [1.99]}, "own_bonds_Å": {"C1–C4": 1.44, "C4–C5": 1.52, "C4–C9": 1.47, "C9–C10": 1.51, "C9–C14": 1.44, "C14–O16": 1.34}, "bader_charge_e": -0.61, "bader_charges_e": {"C1": -0.16, "C4": -0.09, "C5": 0.02, "C9": -0.1, "C10": 0.03, "C14": 0.51, "O16": -1.02}, "work_function_eV": {"clean": 4.87, "with_it": 4.56}, "d_band_centre_of_the_bonded_atoms_when_clean_eV": -1.32, "largest_move_of_a_slab_atom_Å": 0.1, "wavenumbers_cm-1": "62 72 98 162 173 193 197 262 297 314 356 401 426 453 495 530 562 667 731 805 860 884 960 976 1001 1006 1099 1145 1235 1286 1314 1351 1353 1370 1408 1420 1431 1438 1443 2912 2914 2978 2983 2998 3005 3012 3023 3085", "poses_and_their_eV_above_it_on_the_structures_mesh": [["C to 1 Ru (×4); O to 1 Ru", 0.0], ["C to 1 Ru (×2); C to 2 Ru (×2); O to 1 Ru", 0.06], ["C to 1 Ru (×4); O to 1 Ru", 0.2], ["C to 1 Ru (×4); O to 1 Ru", 0.29], ["C to 2 Ru (×2); C to 1 Ru (×2); O to 1 Ru", 0.34]], "structure_Å": "C1 0.00 0.00 2.06; H2 -0.58 0.82 2.51; H3 1.07 0.04 2.30; C4 -0.66 -1.27 1.97; C5 -2.16 -1.27 2.24; H6 -2.58 -0.28 2.03; H7 -2.33 -1.51 3.30; H8 -2.72 -1.99 1.63; C9 0.10 -2.53 2.03; C10 1.49 -2.59 2.60; H11 1.93 -3.58 2.43; H12 2.16 -1.84 2.15; H13 1.46 -2.41 3.69; C14 -0.63 -3.76 1.77; H15 -1.72 -3.75 1.75; O16 -0.07 -4.97 1.86; Ru(s) -0.29 0.08 -0.09; Ru(s) -0.06 -2.59 -0.12; Ru(s) 0.31 -5.25 -0.07"}, "run_times": ["a search for a fragment's poses with the learned potential PET-MAD (96 atoms): 792 s on 16 vCPUs (Intel Xeon).", "relaxations with a learned potential, and not DFT (96 atoms): 35 s on one shared H100.", "rev-vdW-DF2 relaxation of a slab, 6 runs (80 to 96 atoms): 45 to 338 s each on 16 vCPUs (AMD EPYC, Intel Xeon).", "rev-vdW-DF2 single point on a slab, with a search for lower electronic states, 4 runs (80 to 96 atoms): 31 to 1,063 s each on 16 vCPUs (AMD EPYC, Intel Xeon).", "r²SCAN+rVV10 single point on a slab, with a search for lower electronic states, 2 runs (80 to 96 atoms): 170 to 262 s each on 16 vCPUs (AMD EPYC).", "optB88-vdW single point on a slab, with a search for lower electronic states, 2 runs (80 to 96 atoms): 45 to 76 s each on 16 vCPUs (AMD EPYC).", "RPBE single point on a slab, with a search for lower electronic states, 2 runs (80 to 96 atoms): 39 to 218 s each on 16 vCPUs (AMD EPYC, Intel Xeon).", "rev-vdW-DF2 force constants of an adsorbate by finite differences in the DFT code, 3 runs (96 atoms): 974 to 2,733 s each on 16 vCPUs (AMD EPYC, Intel Xeon)."]}